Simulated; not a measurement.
{"formula": "MnPtAl", "space_group": "P6_3/mmc", "property": "surface energy and work function", "of": {"face": "(1 0 -1 1)", "termination": "half a plane of Mn, with Al at 0.26 Å beneath it as cut"}, "method": {"name": "r²SCAN on a slab", "program": "dft"}, "notes": ["The cut leaves half of one plane on each side, and a face that ends in a whole plane can have very different values.", "The cut breaks 24.3 Mn–Al (2.85 Å), 17.3 Mn–Pt (2.85 Å), 13.9 Pt–Al (2.50 to 2.75 Å) and 3.5 Mn–Mn (2.75 Å) bonds per nm², for the two new faces together.", "The slab is bare and stoichiometric. A learned potential (PET-OMat) chose its cut and starting positions, from which r²SCAN relaxed it.", "The values leave out spin–orbit coupling.", "The remaining notes are on the crystal's structure and ground state.", "r²SCAN can give a metal moments that are too large, or that the real one lacks, and can choose the wrong order.", "r²SCAN's large moments on Mn made several metals' volumes over 5% too large in our tests."], "caution": "Some of these results are doubtful; see the notes after them.", "structure": {"cell": {"a": 4.328, "c": 5.506}, "sites": [["Mn", "2a", 0, 0, 0], ["Pt", "2c", "1/3", "2/3", 0.25], ["Al", "2d", "1/3", "2/3", 0.75]], "relaxed_in": "r²SCAN", "starting_structure": "a calculated one from the Materials Project", "slab": {"atoms": 48, "thickness_A": 12.4, "surface_cell": {"a": 4.33, "b": 13.32, "gamma": 90.0}}}, "values": {"surface_energy_J_per_m2": null, "work_function_eV": null}, "ground_state": {"method": "r²SCAN", "program": "dft", "energy_above_hull_meV_per_atom": 0, "magnetic_order": "ferromagnetic"}, "notes_on_the_results": {"notes": ["More than 3.5 Å below the face, neighbouring atoms move 0.6 Å against each other as the slab relaxes, so it may no longer be a piece of this crystal. So its figures are unreliable, and none is given as a value."], "on_the_method": {"known_error": "None applies, since it gives no value."}}, "run_times": {"this_property": ["The learned potential PET-OMat, first guess at the structure, which DFT may not use (6 atoms): 10 s on 4 vCPUs (AMD EPYC).", "The learned potential PET-OMat, screening and relaxations of candidate slabs, 3 runs (at most 96 atoms): from 38 s (1 face) to 3.2 min (13 faces) on 16 vCPUs, summing to 4.6 min.", "r²SCAN relaxation in a fixed cell, 5 runs (spin-polarised, cell with vacuum): from 17 s (12 atoms, 81 k-points, 4 steps) to 2.0 min (48 atoms, 27 k-points, 6 steps) on 16 vCPUs (AMD EPYC), summing to 5.7 min.", "r²SCAN single point, 7 runs (spin-polarised): from 17 s (12 atoms, 169 k-points, cell with vacuum) to 2.8 min (24 atoms, 104 k-points, cell with vacuum) on 16 vCPUs (AMD EPYC), summing to 9.1 min.", "r²SCAN single point, 3 runs (6 atoms, spin-polarised): from 23 s (2,028 k-points) to 2.2 min (2,184 k-points) on 4 vCPUs (AMD EPYC), summing to 3.9 min.", "Together these used 5.5 vCPU-hours.", "These runs were for 5 cuts of its faces together."]}}